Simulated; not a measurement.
{"formula": "YScZn17", "space_group": "R3m", "property": "electric field gradients and quadrupole couplings", "method": {"name": "r²SCAN", "program": "dft", "known_error": "In our tests on 74 crystals, 83 quadrupole couplings of various elements lay typically 10% from the measured ones, and within 25% four times in five, though small ones can be far off."}, "notes": ["The gradients are for atoms at rest. Vzz is the tensor's principal value of largest size. A coupling is the size of eQVzz/h, for the isotope's tabulated quadrupole moment Q (Stone, IAEA, INDC(NDS)-0833, 2021). A site's number counts its element's sites in the structure's order."], "caution": "Some of these results are doubtful; see the notes after them.", "values": {"sites": {"Y": {"Vzz_1e21_V_per_m2": 0.29, "asymmetry": 0.0}, "Sc": {"Vzz_1e21_V_per_m2": -0.19, "asymmetry": 0.0, "Vzz_axis": "along c (towards a neighbouring Zn)", "isotope": "45Sc", "quadrupole_coupling_size_MHz": 1.02, "highest_NQR_line_MHz": 0.219}, "Zn1": {"Vzz_1e21_V_per_m2": -2.8, "asymmetry": 0.0, "isotope": "67Zn", "quadrupole_coupling_size_MHz": 8.27, "highest_NQR_line_MHz": 2.48}, "Zn2": {"Vzz_1e21_V_per_m2": -3.0, "asymmetry": 0.0, "isotope": "67Zn", "quadrupole_coupling_size_MHz": 8.84, "highest_NQR_line_MHz": 2.65}, "Zn3": {"Vzz_1e21_V_per_m2": 1.42, "asymmetry": 0.73, "isotope": "67Zn", "quadrupole_coupling_size_MHz": 4.19, "highest_NQR_line_MHz": 1.16}, "Zn4": {"Vzz_1e21_V_per_m2": -1.08, "asymmetry": 0.2, "isotope": "67Zn", "quadrupole_coupling_size_MHz": 3.2, "highest_NQR_line_MHz": 0.953}, "Zn5": {"Vzz_1e21_V_per_m2": 1.71, "asymmetry": 0.42, "isotope": "67Zn", "quadrupole_coupling_size_MHz": 5.05, "highest_NQR_line_MHz": 1.47}, "Zn6": {"Vzz_1e21_V_per_m2": -3.12, "asymmetry": 0.83, "isotope": "67Zn", "quadrupole_coupling_size_MHz": 9.21, "highest_NQR_line_MHz": 2.51}}}, "structure": {"cell": {"a": 8.794, "c": 12.912}, "sites": [["Y", "3a", 0, 0, 0], ["Sc", "3a", 0, 0, 0.3323], ["Zn", "3a", 0, 0, 0.5623], ["Zn", "3a", 0, 0, 0.762], ["Zn", "9b", 0.1644, 0.8356, 0.1503], ["Zn", "9b", 0.1684, 0.8316, 0.4993], ["Zn", "9b", 0.1737, 0.8263, 0.8456], ["Zn", "18c", 0.036, 0.3667, 0.3316]], "relaxed_in": "r²SCAN", "starting_structure": "a calculated one from the Alexandria database"}, "ground_state": {"method": "r²SCAN", "program": "dft", "energy_above_hull_meV_per_atom": 2, "magnetic_order": "none"}, "notes_on_the_results": {"notes": ["At Sc, a coarser mesh of k-points changes the gradient by 8%.", "At Y, Zn1, Zn2, Zn3, Zn4, Zn5 and Zn6, a coarser mesh of k-points may change the gradient by up to a quarter, or by 0.04 × 10²¹ V/m² where it is small.", "Where the asymmetry is near 1, Vzz's sign and axis say little."]}, "run_times": {"this_property": ["r²SCAN single point with electric field gradients, 2 runs (19 atoms): 24 s (400 k-points) and 36 s (704 k-points) on 16 vCPUs (AMD EPYC)."]}}